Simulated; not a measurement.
{"formula": "NaLiGaI3", "space_group": "P2_1/m", "property": "electric field gradients and quadrupole couplings", "method": {"name": "r²SCAN+rVV10", "program": "dft", "known_error": "In our tests on 74 crystals, 83 quadrupole couplings of various elements lay typically 10% from the measured ones, and within 25% four times in five, though small ones can be far off."}, "notes": ["The gradients are for atoms at rest. Vzz is the tensor's principal value of largest size. A coupling is the size of eQVzz/h, for the isotope's tabulated quadrupole moment Q (Stone, IAEA, INDC(NDS)-0833, 2021). A site's number counts its element's sites in the structure's order.", "Spin–orbit coupling is left out, which can move the gradients at and beside I. In our tests it moved some heavy elements' by next to nothing, and Bi's in Bi₂Se₃ by over half.", "The remaining notes are on the crystal's structure and ground state.", "The gap of a halide in r²SCAN+rVV10 is typically 25 to 35% too narrow, by our tests."], "caution": "Some of these results are doubtful; see the notes after them.", "values": {"sites": {"Na": {"Vzz_1e21_V_per_m2": 0.68, "asymmetry": 0.01, "isotope": "23Na", "quadrupole_coupling_size_MHz": 1.72, "highest_NQR_line_MHz": 0.859}, "Li": {"Vzz_1e21_V_per_m2": 0.027, "asymmetry": 0.08, "isotope": "7Li", "quadrupole_coupling_size_MHz": 0.026, "highest_NQR_line_MHz": 0.013}, "Ga": {"Vzz_1e21_V_per_m2": -0.67, "asymmetry": 0.22, "isotope": "69Ga", "quadrupole_coupling_size_MHz": 2.76, "highest_NQR_line_MHz": 1.39}, "I1": {"Vzz_1e21_V_per_m2": 2.81, "asymmetry": 0.7, "Vzz_axis": "at 70° to its shortest bond (to Li)", "isotope": "127I", "quadrupole_coupling_size_MHz": 46.8, "highest_NQR_line_MHz": 13.0}, "I2": {"Vzz_1e21_V_per_m2": 4.53, "asymmetry": 0.98, "isotope": "127I", "quadrupole_coupling_size_MHz": 75.3, "highest_NQR_line_MHz": 20.0}, "I3": {"Vzz_1e21_V_per_m2": 3.42, "asymmetry": 0.58, "Vzz_axis": "along b", "isotope": "127I", "quadrupole_coupling_size_MHz": 56.8, "highest_NQR_line_MHz": 16.1}}}, "structure": {"cell": {"a": 9.213, "b": 4.494, "c": 10.375, "beta": 100.88}, "sites": [["Na", "2e", 0.1688, 0.25, 0.1845], ["Li", "2e", 0.0921, 0.25, 0.597], ["Ga", "2e", 0.6525, 0.25, 0.149], ["I", "2e", 0.0865, 0.25, 0.8588], ["I", "2e", 0.5958, 0.25, 0.8426], ["I", "2e", 0.7897, 0.25, 0.4939]], "relaxed_in": "r²SCAN+rVV10", "starting_structure": "a calculated one from the Alexandria database"}, "ground_state": {"method": "r²SCAN+rVV10", "program": "dft", "energy_above_hull_meV_per_atom": 105, "magnetic_order": "none"}, "notes_on_the_results": {"notes": ["By Löwdin's projections, I1's p orbital along the axis of Vzz holds 1.81 electrons, and the two across it 1.86 each on average; I2's p orbital along the axis of Vzz holds 1.77 electrons, and the two across it 1.79 each on average; I3's p orbital along the axis of Vzz holds 1.87 electrons, and the two across it 1.87 each on average. These counts move charge from anions to cations, so they compare only between sites with like neighbours, and to about 0.03 electron. In our tests an imbalance of under 0.2 electron followed the gradient poorly.", "Where the asymmetry is near 1, Vzz's sign and axis say little.", "The remaining notes are on the crystal's structure and ground state.", "The crystal's relaxation moved far from the starting structure."]}, "run_times": {"this_property": ["r²SCAN+rVV10 single point with electric field gradients (12 atoms, 100 k-points): 11 s on 16 vCPUs (Intel Xeon).", "r²SCAN+rVV10 single point (12 atoms, 100 k-points): 19 s on 16 vCPUs (Intel Xeon).", "Together these used 8.0 vCPU-minutes."]}}